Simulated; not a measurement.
{"formula": "Ag2WO4", "space_group": "Pnnm", "property": "the optical frequencies, with the atoms that move in each", "method": {"name": "lattice dynamics at Γ, starting from the crystal as relaxed in r²SCAN+rVV10", "program": "our DFT code", "run_in": "r²SCAN+rVV10", "as_run": ["Our DFT code calculated the vibrations at Γ from displacements in r²SCAN+rVV10, for the relaxed crystal."], "in_general": "The harmonic frequencies at the zone centre of the primitive cell are calculated in the ground state's own method and magnetic order, for a metal or an insulator. They leave out the longitudinal shift, anharmonicity and the rest of the zone, so they can't show that a crystal is stable. Against 15 or more crystals' measurements, r²SCAN's and HSE06's highest frequency was typically 2 or 3% off, more if soft. Our DFT code gives the force constants, or VASP the forces on displaced atoms, from which our own scripts take them. The scripts impose the crystal's symmetry and the acoustic sum rule, and find the modes.", "caveats": ["An imaginary frequency means that in r²SCAN+rVV10 the crystal would distort along that vibration."]}, "notes": ["Our DFT code calculated the vibrations at Γ from displacements in r²SCAN+rVV10, for the relaxed crystal."], "caution": "Some of these results are doubtful; see the notes after them.", "values": {"lowest_optical_vibration_at_Γ_in_cm⁻¹": -23, "highest_vibration_at_Γ_without_the_longitudinal_shift_in_cm⁻¹": 890}, "structure": {"cell": {"a": 6.203, "b": 10.077, "c": 11.747}, "sites": [["Ag", "2a", 0, 0, 0], ["Ag", "2c", 0, 0.5, 0], ["Ag", "4e", 0, 0, 0.2758], ["Ag", "8h", 0.013, 0.2447, 0.1447], ["W", "4f", 0, 0.5, 0.3527], ["W", "4g", 0.4842, 0.7242, 0], ["O", "4g", 0.3022, 0.3943, 0], ["O", "4g", 0.3386, 0.9169, 0], ["O", "8h", 0.1624, 0.6558, 0.3867], ["O", "8h", 0.1851, 0.423, 0.2575], ["O", "8h", 0.1856, 0.1752, 0.3832]], "relaxed_in": "r²SCAN+rVV10", "starting_structure": "a calculated one from the Materials Project"}, "notes_on_the_results": {"notes": ["Optical vibrations at Γ in cm⁻¹, each with the element that has the largest share of its kinetic energy: 23i (51% Ag), 15 (45% W), 20 (50% Ag), 25 (59% Ag), 31 (90% Ag), 36 (92% Ag), 41 (48% W), 42 (98% Ag), 43 (91% Ag), 43 (90% Ag), 49 (63% W), 51 (58% Ag), 51 (80% Ag), 51 (92% Ag), 52 (98% Ag), 55 (89% Ag), 55 (57% Ag), 56 (76% Ag), 57 (54% Ag), 58 (87% Ag), 59 (62% Ag), 62 (77% Ag), 62 (47% W), 63 (87% Ag), 63 (76% Ag), 67 (44% W), 67 (93% Ag), 68 (52% Ag), 71 (77% Ag), 72 (95% Ag), 73 (93% Ag), 74 (69% Ag), 76 (89% Ag), 82 (72% Ag), 84 (88% Ag), 88 (88% Ag), 90 (91% Ag), 90 (88% Ag), 93 (90% Ag), 94 (93% Ag), 96 (84% Ag), 96 (72% Ag), 97 (83% Ag), 111 (71% Ag), 111 (42% W), 112 (77% Ag), 114 (66% Ag), 114 (66% Ag), 114 (58% Ag), 119 (74% Ag), 120 (76% W), 121 (36% Ag), 124 (70% W), 125 (56% W), 128 (82% Ag), 129 (44% O), 130 (84% Ag), 134 (52% W), 142 (63% O), 159 (53% Ag), 159 (53% Ag), 164 (52% O), 164 (55% O), 166 (46% Ag), 169 (52% Ag), 170 (82% O), 171 (87% O), 177 (54% O), 183 (54% O), 186 (79% W), 188 (80% W), 190 (39% Ag), 193 (57% W), 194 (50% O), 198 (41% Ag), 209 (66% W), 211 (61% W), 218 (86% O), 220 (82% O), 223 (86% O), 224 (86% O), 225 (84% O), 225 (88% O), 238 (83% O), 241 (66% O), 243 (79% O), 245 (71% O), 249 (95% O), 268 (88% O), 271 (92% O), 274 (97% O), 288 (83% O), 290 (93% O), 293 (85% O), 295 (99% O), 297 (95% O), 308 (97% O), 331 (89% O), 332 (86% O), 337 (94% O), 339 (95% O), 344 (90% O), 347 (93% O), 349 (93% O), 353 (91% O), 354 (93% O), 356 (96% O), 361 (95% O), 363 (100% O), 364 (92% O), 369 (88% O), 369 (98% O), 372 (92% O), 382 (99% O), 390 (93% O), 393 (85% O), 396 (93% O), 398 (95% O), 401 (91% O), 401 (84% O), 412 (90% O), 415 (88% O), 420 (94% O), 439 (97% O), 439 (99% O), 445 (95% O), 449 (96% O), 483 (99% O), 485 (100% O), 486 (99% O), 487 (99% O), 509 (99% O), 511 (99% O), 549 (96% O), 550 (95% O), 556 (97% O), 573 (97% O), 590 (94% O), 593 (94% O), 632 (96% O), 639 (95% O), 661 (95% O), 662 (96% O), 673 (96% O), 696 (95% O), 743 (92% O), 749 (92% O), 750 (91% O), 776 (91% O), 780 (92% O), 780 (91% O), 786 (92% O), 792 (91% O), 799 (92% O), 809 (92% O), 813 (91% O), 816 (91% O), 865 (98% O), 867 (98% O), 869 (98% O), 877 (97% O), 886 (97% O), 887 (98% O), 888 (97% O), 890 (97% O). In a polar crystal these are the transverse frequencies.", "An imaginary frequency means that in r²SCAN+rVV10 the crystal would distort along that vibration. Moving the atoms along the vibration at 23i cm⁻¹ would lower the space group to P2_1/c.", "By site, the lowest vibration's kinetic energy is 35% Ag3, 18% O4, 16% Ag4 and 11% W1.", "With an imaginary vibration, no element's frequency in step with its copies is given, nor the root mean square of all."]}, "run_times": {"this_calculation": ["Our DFT code, r²SCAN+rVV10 finite-difference Γ-point phonons with their ground state (56 atoms, 24 k-points): 28 min on 16 vCPUs (AMD EPYC)."]}}